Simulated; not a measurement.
{"formula": "Sc2Te3", "space_group": "R-3", "property": "Seebeck coefficient against doping and temperature", "of": {"carriers": "electrons"}, "method": {"name": "Boltzmann equation at a constant relaxation time, on r²SCAN's bands with spin–orbit coupling and without rVV10", "program": "The DFT code and BoltzTraP2 26.3.1", "known_error": "In our tests on 18 doped crystals with gaps under 1 eV in r²SCAN, it missed 76 measured coefficients by 24 μV/K in the median, and nine in ten by under 100."}, "notes": ["BoltzTraP2 interpolated the bands from 239 k-points that symmetry leaves distinct, and misses further points near the edges by about 1 meV.", "The undoped values hang on the gap, and the coefficient above all on the assumption that electrons and holes have the same relaxation time.", "Each mass is that of one parabolic band with as many electrons and the same conductivity or Seebeck coefficient. Those are of the electrons alone, and count the undoped crystal's own among them.", "The values without an axis are for grains of all orientations side by side.", "While one sign of carrier conducts, the coefficient depends on how the relaxation time changes with energy, and not on its length. The second set of values has scattering in proportion to the density of states, which in doped crystals missed measurements by more, nearly always falling short, and sometimes had the wrong sign.", "The highest power factor is sought among the dopings of 10¹⁷ to 10²¹ per cm³ that give the coefficient the carriers' own sign, and leave the Fermi level within 0.5 eV of the gap.", "Doping only moves the Fermi level in the static crystal's bands, which is crude at 10²¹ per cm³. Phonon drag and polarons are left out, and whether the crystal can be so doped or so heated isn't calculated.", "The remaining notes are on the crystal's structure and ground state.", "The ground state's two gaps alone don't show whether spin–orbit coupling has inverted the bands.", "Without spin–orbit coupling, a narrow gap in r²SCAN+rVV10 of a compound of Sb, Te, Hg or Tl can be too wide as well as too narrow.", "With spin–orbit coupling a gap in r²SCAN+rVV10 is usually too narrow, unless the bands are inverted, so it needn't be nearer the real one than the gap without."], "caution": "Some of these results are doubtful; see the notes after them.", "structure": {"cell": {"a": 7.14, "c": 20.356}, "sites": [["Sc", "3a", 0, 0, 0], ["Sc", "3b", 0, 0, 0.5], ["Sc", "6c", 0, 0, 0.1719], ["Te", "18f", -0.0012, 0.3382, 0.2501]], "relaxed_in": "r²SCAN+rVV10", "starting_structure": "a calculated one from the Open Quantum Materials Database"}, "values": {"net_doping_per_cm3": [1e+18, 1e+19, 1e+20, 1e+21], "seebeck_coefficient_microvolt_per_K": {"300 K": [-139, -458, -273, -77], "600 K": [111, 28, -278, -122], "900 K": [99, 84, -101, -146]}, "seebeck_coefficient_with_scattering_by_density_of_states_microvolt_per_K": {"300 K": [349, 76, -257, -73], "600 K": [167, 189, 156, -111], "900 K": [129, 135, 171, -58]}, "seebeck_coefficient_by_axis_microvolt_per_K": {"a": {"300 K": [-188, -460, -272, -74], "600 K": [81, -10, -281, -114], "900 K": [80, 62, -125, -138]}, "c": {"300 K": [156, -443, -286, -110], "600 K": [203, 171, -253, -181], "900 K": [155, 150, 7, -192]}}, "conductivity_over_relaxation_time_1e18_per_ohm_m_s": {"300 K": [0.062, 0.27, 2.7, 22], "600 K": [1.3, 1.1, 2.3, 19], "900 K": [3.9, 3.7, 3.4, 17]}, "conductivity_over_relaxation_time_by_axis_1e18_per_ohm_m_s": {"a": {"300 K": [0.08, 0.38, 3.7, 31], "600 K": [1.5, 1.3, 3.1, 25], "900 K": [4.4, 4.2, 4.2, 21]}, "c": {"300 K": [0.026, 0.063, 0.6, 5.6], "600 K": [0.95, 0.71, 0.75, 6.7], "900 K": [3.0, 2.8, 1.9, 7.3]}}, "undoped_seebeck_coefficient_microvolt_per_K": {"300 K": 188, "600 K": 118, "900 K": 101}, "undoped_seebeck_coefficient_with_scattering_by_density_of_states_microvolt_per_K": {"300 K": 289, "600 K": 164, "900 K": 128}, "undoped_seebeck_coefficient_by_axis_microvolt_per_K": {"a": {"300 K": 153, "600 K": 91, "900 K": 82}, "c": {"300 K": 336, "600 K": 205, "900 K": 156}}, "undoped_conductivity_over_relaxation_time_1e18_per_ohm_m_s": {"300 K": 0.08, "600 K": 1.3, "900 K": 4.0}, "undoped_conductivity_over_relaxation_time_by_axis_1e18_per_ohm_m_s": {"a": {"300 K": 0.097, "600 K": 1.5, "900 K": 4.4}, "c": {"300 K": 0.046, "600 K": 0.98, "900 K": 3.1}}, "undoped_carriers_of_each_sign_per_cm3": {"300 K": 5e+17, "600 K": 1e+19, "900 K": 3.6e+19}, "fermi_level_above_the_conduction_band_bottom_eV": {"300 K": [-0.15, -0.09, -0.03, 0.07], "600 K": [-0.22, -0.2, -0.1, 0.05], "900 K": [-0.27, -0.26, -0.18, 0.02]}, "conductivity_mass_in_electron_masses": {"300 K": [1.0, 1.0, 1.1, 1.3], "600 K": [1.3, 1.3, 1.3, 1.5], "900 K": [1.5, 1.5, 1.5, 1.7]}, "seebeck_mass_in_electron_masses": {"300 K": [4.0, 3.9, 3.8, 2.7], "600 K": [2.9, 2.9, 2.8, 2.3], "900 K": [2.4, 2.4, 2.3, 2.0]}, "highest_power_factor_over_relaxation_time_1e10_W_per_m_K2_s": {"300 K": 25, "600 K": 34, "900 K": 36}, "doping_at_that_power_factor_per_cm3": {"300 K": 3e+20, "600 K": 5e+20, "900 K": 8e+20}, "seebeck_coefficient_at_that_power_factor_microvolt_per_K": {"300 K": -180, "600 K": -180, "900 K": -163}, "gap_of_these_bands_eV": 0.21}, "ground_state": {"method": "r²SCAN+rVV10", "program": "dft", "energy_above_hull_meV_per_atom": 0, "magnetic_order": "none"}, "notes_on_the_results": {"notes": ["The undoped crystal's own electrons and holes change the coefficient by 10 μV/K or more up to 10¹⁹ per cm³ at 300 K, up to 10²⁰ at 600 K and up to 10²⁰ at 900 K, and the second set's often at heavier doping and lower temperature too. Those values, of which some even have their sign reversed, hang on the gap, and on giving electrons and holes the same relaxation time. r²SCAN usually makes a gap too narrow. HSE06 gives these bands a gap of 0.56 eV.", "The bands have a gap of 0.21 eV, against a gap of 0.52 eV without spin–orbit coupling.", "Within 0.3 eV of their bottom, the conduction bands have minima at the zone-boundary point k = (0, 0.5, 1) (one valley) and at Γ (one valley, 0.10 eV higher). Here k is in the reciprocal axes of the conventional cell. Valleys with a barrier of under 15 meV between them count as one."]}, "run_times": {"this_property": ["r²SCAN single point, 2 runs (10 atoms): 6 s (50 k-points) and 11 s (162 k-points) on 4 vCPUs (AMD EPYC).", "r²SCAN single point with band energies (10 atoms, 98 k-points, bands at 89 k-points): 10 s on 16 vCPUs (AMD EPYC).", "r²SCAN single point with band energies, 2 runs (10 atoms, 98 k-points): 10 s (bands at 31 k-points) and 11 s (bands at 19 k-points) on 4 vCPUs (AMD EPYC).", "r²SCAN+SOC single point with band energies, 4 runs (10 atoms, 4×4×4 k-mesh): from 9 s (bands at 4 k-points) to 30 s (bands at 125 k-points) on 16 vCPUs (AMD EPYC), summing to 74 s.", "BoltzTraP2, band interpolation and Boltzmann transport (10 atoms, 9 bands, 239 irreducible k-points): 20 s on 4 vCPUs (AMD EPYC).", "BoltzTraP2, band interpolation and search for valleys (10 atoms, 9 bands, 239 irreducible k-points): 13 s on 4 vCPUs (AMD EPYC).", "Together these used 27 vCPU-minutes."]}}